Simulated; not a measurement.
{"formula": "LiTlO2", "space_group": "I4_1/amd", "property": "quasiparticle band gap", "method": {"name": "G₀W₀ from r²SCAN, without phonons or spin–orbit coupling, but for the values that name the coupling", "program": "dft", "known_error": "In our tests on nine simple compounds of Tl, Pb or Bi, G₀W₀ from r²SCAN was 0.3 eV too wide on average with spin–orbit coupling."}, "notes": ["For the gap with spin–orbit coupling, each band edge is moved as the coupling moves it in r²SCAN.", "The DFT code gives the quasiparticle levels, and our own scripts extrapolate them in plane waves and k-points and interpolate them onto a denser mesh of k-points.", "Coordinates of k are in the reciprocal axes of the conventional cell.", "The remaining notes are on the crystal's structure and ground state.", "A real form can lie above another if it is made at high pressure or temperature. DFT can also misrank two forms, as r²SCAN puts rutile above anatase, and hcp Co above bcc."], "structure": {"origin_choice": 2, "cell": {"a": 4.566, "c": 9.166}, "sites": [["Li", "4a", 0, 0.75, 0.125], ["Tl", "4b", 0, 0.25, 0.375], ["O", "8e", 0, 0.25, 0.1301]], "relaxed_in": "r²SCAN", "starting_structure": "a calculated one from the Materials Project"}, "values": {"band_gap_eV": 1.29, "gap_type": "indirect", "valence_top_at": "near k = (0.48, 0.48, 0.11)", "conduction_bottom_at": "Γ", "least_direct_gap_eV": 2.41, "least_direct_gap_at": "Γ", "numerical_error_eV": 0.06, "quasiparticle_weight_at_valence_top": 0.73, "quasiparticle_weight_at_conduction_bottom": 0.77, "gap_between_the_same_states_in_r²SCAN_eV": 0.63, "gap_between_the_same_states_with_bare_exchange_eV": 6.3, "band_gap_with_spin_orbit_eV": 1.27, "valence_top_with_spin_orbit_at": "zone-boundary point k = (0.5, 0.5, 0.5)", "least_direct_gap_with_spin_orbit_eV": 2.41}, "ground_state": {"method": "r²SCAN", "program": "dft", "energy_above_hull_meV_per_atom": 41, "band_gap_eV": 0.63, "band_gap_with_spin_orbit_eV": 0.6, "magnetic_order": "none"}, "notes_on_the_results": {"notes": ["On 128 k-points, with the screening and the empty bands cut off at 100 eV, G₀W₀'s gap is an unconverged 1.10 eV. Extrapolating the mesh, from 64 and 128 points, changes that by 0.00 eV. Extrapolating the basis, by runs with harder PAW files and cutoffs of up to 260 eV on a coarser mesh, and by a remainder that is fitted to higher cutoffs in small cells, changes it by +0.19 eV. An edge lies between the mesh's points, where the correction is interpolated. The numerical error is about ±0.06 eV, mostly from the basis.", "The remaining notes are on the crystal's structure and ground state.", "The crystal lies 41 meV per atom above another structure of this formula, one from our own calculations in space group P4/nmm."]}, "run_times": {"this_property": ["G₀W₀@r²SCAN quasiparticle energies with their ground state, 6 runs (8 atoms): from 14 s (16 k-points, 245 bands, 100 eV screening cutoff) to 87 s (16 k-points, 946 bands, 260 eV screening cutoff) on 4 vCPUs (Intel Xeon), summing to 3.9 min.", "r²SCAN single point with band energies, 2 runs (8 atoms, 245 k-points): 6 s (bands at 14 k-points) and 6 s (bands at 2 k-points) on 4 vCPUs (Intel Xeon).", "r²SCAN+SOC single point with band energies (8 atoms, 147 k-points, with a search for the band edges over many further k-points): 14 s on 16 vCPUs (Intel Xeon).", "Together these used 20 vCPU-minutes."]}}